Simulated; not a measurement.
{"formula": "Cs3Bi2I6Cl3", "space_group": "P-3m1", "property": "relaxed structure and ground state", "method": {"name": "rev-vdW-DF2", "program": "VASP 6.6.1", "in_general": "The crystal is relaxed with density functional theory in VASP, a plane-wave PAW code, using rev-vdW-DF2, a nonlocal van der Waals functional, with spin. DFT starts from a learned potential's guess (PET-MAD or PET-OMat) where that lies near the starting structure, and from the starting structure too where the guess goes far. A few collinear magnetic orders are tried wherever a moment survives, and the relaxation keeps the starting symmetry unless such an order lowers it. All this is at 0 K, for perfectly ordered crystals, without zero-point energy, spin–orbit coupling or a Hubbard U. VASP gives the energies, forces and stresses, and our own optimiser moves the atoms and the cell, with the stress corrected for the finite cutoff.", "caveats": ["Spin–orbit coupling, which is left out, may narrow this gap. In our tests on 266 insulators with bismuth, pooled over methods from PBE and r²SCAN to hybrids and G₀W₀, it took 0.45 eV off the gap in the median, and up to 1.7."]}, "structure": {"cell": {"a": 8.244, "c": 9.973}, "sites": [["Cs", "1a", 0, 0, 0], ["Cs", "2d", "1/3", "2/3", 0.3131], ["Bi", "2d", "1/3", "2/3", 0.8343], ["I", "6i", 0.1622, 0.8378, 0.6687], ["Cl", "3e", 0.5, 0, 0]], "relaxed_in": "rev-vdW-DF2", "starting_structure": "a calculated one, made by putting other elements into a structure from the Materials Project or the Crystallography Open Database and relaxing it with the learned potential PET-OMat", "before_relaxation": {"space_group": "P-3m1", "cell": {"a": 8.418, "c": 10.367}, "sites": [["Cs", "1a", 0, 0, 0], ["Cs", "2d", "1/3", "2/3", 0.3162], ["Bi", "2d", "1/3", "2/3", 0.8423], ["I", "6i", 0.1659, 0.8341, 0.679], ["Cl", "3e", 0.5, 0, 0]]}}, "values": {"volume_Å3_per_atom": 41.92, "density_g_per_cm3": 4.77, "formation_energy_eV_per_atom": -1.196, "band_gap_eV": 1.88, "least_direct_gap_eV": 1.93, "magnetic_order": "none"}, "notes_on_the_results": {"notes": ["Relaxed Cs₃Bi₂I₆Cl₃: space group P-3m1, 14 atoms in the primitive cell, 41.92 Å³ per atom, 4.77 g/cm³", "Neighbours: Cs1 has 6 I at 4.03 Å and 6 Cl at 4.12 Å [CsI₆Cl₆ cuboctahedron]. Cs2 has 3 Cl at 3.93 Å and 9 I (6 at 4.13 and 3 at 4.31 Å) [CsCl₃I₉ cuboctahedron]. Bi has 3 Cl at 2.90 Å and 3 I at 2.95 Å. I has 1 Bi at 2.95 Å and 4 Cs (1 at 4.03, 2 at 4.13 and 1 at 4.31 Å). Cl has 2 Bi at 2.90 Å (180° apart) and 4 Cs (2 at 3.93 and 2 at 4.12 Å).", "Formation energy: −1.196 eV per atom, from bcc Cs (space group Im-3m), rhombohedral Bi (space group R-3m), solid I₂ (space group Cmce) and Cl₂ molecules.", "Magnetism: no moments survive from a start with parallel spins.", "Band gap (rev-vdW-DF2): 1.88 eV, indirect, from A to Γ. The least direct gap is 1.93 eV, at Γ. Spin–orbit coupling, which is left out, may narrow this gap. In our tests on 266 insulators with bismuth, pooled over methods from PBE and r²SCAN to hybrids and G₀W₀, it took 0.45 eV off the gap in the median, and up to 1.7."]}, "run_times": {"this_calculation": ["The learned potential PET-MAD, first guess at the structure, which DFT may not use (14 atoms): 13 s on 4 vCPUs (Intel Xeon).", "VASP, rev-vdW-DF2 single point (14 atoms, 9 k-points, spin-polarised, light settings): 60 s on 16 vCPUs (Intel Xeon).", "The learned potential PET-OMat, finite-difference Hessian to precondition DFT's relaxation, 2 runs (14 atoms): 7 to 11 s each on 4 vCPUs (AMD EPYC).", "VASP, rev-vdW-DF2 relaxation, 2 runs (14 atoms): 5.3 min (9 k-points, 4 steps) and 5.5 min (36 k-points, 3 steps) on 16 vCPUs.", "VASP, rev-vdW-DF2 single point with band energies (14 atoms, 18 k-points, bands at 77 k-points): 4.3 min on 16 vCPUs (Intel Xeon).", "Together these used 4.3 vCPU-hours."]}}